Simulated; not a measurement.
{"formula": "Y6C3OS2", "space_group": "C2/m", "property": "optical response and colour of a metal", "method": {"name": "r²SCAN", "program": "dft", "known_error": "In our tests on 21 metals, its reflectance near 633 nm missed the measured one by 4 percentage points in the median, but by 19 to 28 in copper, TiN and AuAl₂, and in an earlier test by 38 in VN."}, "notes": ["The spectrum is that of independent particles, without local fields or spin–orbit coupling. The free electrons' damping isn't calculated, but taken as 0.1 eV. The transitions between bands are smeared by 0.1 eV, and their lifetimes, which would smooth peaks and dips, are left out.", "A reflectance is a flat surface's at normal incidence, and the colour is that of its mirror reflection in daylight. They and ε are means over polarisations. The film is free-standing and has that mean ε, and the sunlight is AM1.5G. The sphere is far smaller than the wavelength, and a value for a range is a mean over photon energy."], "caution": "Some of these results are doubtful; see the notes after them.", "structure": {"cell": {"a": 16.231, "b": 3.662, "c": 7.475, "beta": 104.62}, "sites": [["Y", "4i", 0.1558, 0, 0.1048], ["Y", "4i", 0.1683, 0, 0.5591], ["Y", "4i", 0.4929, 0, 0.7526], ["C", "2a", 0, 0, 0], ["C", "4i", 0.3364, 0, 0.6625], ["O", "2c", 0, 0, 0.5], ["S", "4i", 0.3331, 0, 0.1668]], "relaxed_in": "r²SCAN", "starting_structure": "a calculated one from the Alexandria database"}, "values": {"unscreened_plasma_energy_of_free_electrons_eV": null, "polarisation_of_plasmon_and_onset": "none, as they are those of the mean ε", "lowest_plasmon_eV": null, "interband_onset_eV": null, "reflectance_percent": {"450 nm": 28, "550 nm": 30, "633 nm": 31, "650 nm": 31}, "permittivity_at_633_nm": {"ε1": 7.6, "ε2": 7.2}, "interband_ε2": {"0.5 eV": 6.7, "0.75 eV": 8.1, "1 eV": 7.6, "1.25 eV": 7.1, "1.5 eV": 6.8, "2 eV": 7.1, "3 eV": 5.3, "5 eV": 6.4}, "colour_CIELAB": {"L*": 62, "a*": 0, "b*": 4, "C*": 4}, "sunlight_absorbed_by_an_opaque_piece_percent": 68, "daylight_through_a_10_nm_film_percent": 49, "width_of_hyperbolic_range_eV": 0.0, "absorption_of_a_small_sphere_in_water_um2_per_um3": {"400 to 700 nm": 13, "700 to 1350 nm": 4.7}, "mean_interband_ε2_from_800_to_2500_nm": 7.4}, "ground_state": {"method": "r²SCAN", "program": "dft", "energy_above_hull_meV_per_atom": 64, "magnetic_order": "none"}, "notes_on_the_results": {"notes": ["In this method it is a semimetal, whose few free carriers depend on how the Fermi level is smeared. Their plasma energy comes out about 0.2 eV, which is too rough to count as a value, and the plasmon gets none either.", "Up to 8 eV, the mean ε₂ of the transitions between bands has local peaks of 8.1 at 0.8 eV and 7.6 at 7.2 eV. It is already over 1 at 0.3 eV, the lowest energy that is looked at, so no onset is given.", "Between 0.5 and 5 eV, a small sphere of it in water absorbs with its most prominent peak at 3.02 eV, where its cross-section for each volume is 19 μm² per μm³ and ε is 3.5 + 4.9i for the polarisation that absorbs most. By 5 eV that cross-section has risen further, to 31. The sphere's plasmon needs ε₁ near −3.5 and a small ε₂.", "From 7.31 eV to 8 eV, the highest that is looked at, ε₁ is negative for one polarisation and positive for another. But to count as hyperbolic it has to be larger in size than ε₂ in both, and no such range is 0.05 eV wide. Within that stretch it comes nearest at 7.79 eV, where ε is −1.2 + 6.5i at 51° from c and 1.4 + 7.8i at 36° from a.", "The remaining notes are on the crystal's structure and ground state.", "The ground state's bands, in r²SCAN, touch or overlap only slightly, and that functional can close a real gap."]}, "run_times": {"this_property": ["r²SCAN single point with independent-particle optics (12 atoms, 160 k-points, 80-point k-mesh for the optics, 142 bands, k·p interpolation between the k-points): 75 s on 4 vCPUs (AMD EPYC)."]}}